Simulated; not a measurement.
{"formula": "Ba3In2P4", "space_group": "Pnnm", "property": "band gap", "method": {"name": "HSE06, without phonons or spin–orbit coupling, but for the values that name the coupling", "program": "dft", "known_error": "In our tests on 150 semiconductors to which it gave 1 to 4 eV, HSE06 missed the measured gap by 0.3 eV on average, and was up to about 1 eV too narrow in ionic ones."}, "structure": {"cell": {"a": 7.395, "b": 16.759, "c": 4.386}, "sites": [["Ba", "2a", 0, 0, 0], ["Ba", "4g", 0.3101, 0.2028, 0], ["In", "4g", 0.1268, 0.4179, 0], ["P", "4g", 0.2221, 0.5664, 0], ["P", "4g", 0.2604, 0.8399, 0]], "relaxed_in": "r²SCAN+rVV10", "starting_structure": "a guess, made by putting other elements into another crystal's structure, and relaxing or resizing it with learned potentials"}, "values": {"band_gap_eV": 1.16, "gap_type": "direct", "valence_top_at": "Γ", "conduction_bottom_at": "Γ", "least_direct_gap_eV": 1.16, "band_gap_with_spin_orbit_eV": 1.15}, "ground_state": {"method": "r²SCAN+rVV10", "program": "dft", "energy_above_hull_meV_per_atom": 11, "band_gap_eV": 0.79, "magnetic_order": "none"}, "notes_on_the_results": {"notes": ["The gap with spin–orbit coupling is HSE06's, less the 0.01 eV that the coupling takes from the gap in r²SCAN on this structure.", "The remaining notes are on the crystal's structure and ground state.", "The crystal lies 11 meV per atom above another structure of this formula, one from the Materials Project in space group C2/c."]}, "run_times": {"this_property": ["HSE06 single point with band energies (18 atoms, 30 k-points, bands at 5 k-points): 27 s on 32 vCPUs (AMD EPYC).", "r²SCAN single point, 2 runs (18 atoms): 11 s (16 k-points) and 22 s (80 k-points) on 4 vCPUs (AMD EPYC).", "r²SCAN single point with band energies, 2 runs (18 atoms, 48 k-points): 11 s (bands at 15 k-points) and 22 s (bands at 76 k-points) on 16 vCPUs (AMD EPYC).", "r²SCAN+SOC single point with band energies (18 atoms, 30 k-points, with a search for the band edges over many further k-points): 27 s on 16 vCPUs (AMD EPYC).", "Together these used 33 vCPU-minutes.", "Of these, the runs added for a study of the band edges with spin–orbit coupling (methods run: r²SCAN, r²SCAN+SOC) used 18 vCPU-minutes.", "A calculation may also rest on runs that weren't added for it."]}}